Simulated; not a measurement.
{"material": "amorphous SiO₂/largely crystalline HfO₂ with an oxide layer of 75% Ba and 25% Y", "family": "dipole layers between amorphous silica and largely crystalline hafnia", "design": {"dopant": "Ba", "codopant": "Y", "share": 25}, "added_cations_1e14_per_cm2": {"Ba": 5.44, "Y": 1.81}, "method": "Learned potentials made this structure. NEP89 quenched the two films, and PET-MAD relaxed them, and then, with every mass set to 25 u, melted the middle of the stack at 5000 K, held it at 3200 K for 4.5 ps, cooled it to 1400 K in 9 ps and then to 100 K, and relaxed it. r²SCAN at 500 eV (PAW, Γ point, dipole correction) then relaxed it for up to 12 steps, towards 0.12 eV/Å. Atoms tagged 0 stayed where the potentials put them, and those tagged 2 moved as one body. The undoped stacks' and crystalline oxides' values were calculated beforehand in the DFT code, with the same PAW files. A threshold shift is the vacuum step of a blank, which is the same stack with a layer of HfO₂, less this stack's.", "check_against_measurements": "This method missed its check: for six elements, differences between mean shifts were 0.32 V off, where 0.25 was allowed and predicting no change gives 0.44. That supports a large change's direction, and not its size. The other quantities are unchecked. No measured shift was compared for Ba. Measured with Y alone, in other stacks: −0.14 V for 0.1 nm of its oxide, and −0.22 V for 0.7 nm (Zheng et al., IEEE Transactions on Electron Devices, 2022).", "limits": "There is no silicon channel, gate metal or fixed charge, and the layer was put at the interface by hand. The potentials have no explicit long-range electrostatics. PET-MAD's energies favour large dipoles more than r²SCAN's do, so it probably exaggerates differences between layers. The slab's free faces can set its gap. The melt's height is fixed by an assumed volume for each oxide, which the added thickness mostly repeats.", "note": "This is one small glass. Its step scatters from glass to glass by 0.6 to 1.2 V, depending on the layer, so only the mean of many is a prediction. A state's shares are as the DFT code divides it among the atoms, and another division would give other shares.", "zero_of_the_shifts": "The blank only adds HfO₂ to HfO₂, which should shift nothing, yet its vacuum step lies 0.26 ± 0.05 V from that of the stack with no layer, for an unknown cause. So the zero of these shifts is unsure by about that much, and those from the blank were mostly more negative than the measured ones.", "threshold_shift_of_all_cells_V": {"mean": -1.22, "standard_error": 0.086, "cells": 128, "mean_from_the_stack_with_no_layer": -0.955}, "r2SCAN": {"vacuum_step_hafnia_less_silica_eV": 0.3, "slab_gap_eV": 3.616, "highest_filled_state_shares": {"Si": 0.0, "O": 0.94, "Hf": 0.03, "Ba": 0.01, "Y": 0.01}, "lowest_empty_state_shares": {"Si": 0.24, "O": 0.71, "Hf": 0.0, "Ba": 0.04, "Y": 0.01}, "threshold_shift_V": -1.916, "largest_force_left_eV_per_angstrom": 0.087, "dopants": {"Ba": {"effective_coordination_number": 4.37, "oxygen_bond_angstrom": 2.64, "share_of_its_oxygens_on_Si": 0.5, "share_of_its_oxygens_on_Hf": 0.45}, "Y": {"effective_coordination_number": 4.39, "oxygen_bond_angstrom": 2.179, "share_of_its_oxygens_on_Si": 0.5, "share_of_its_oxygens_on_Hf": 0.38}}, "Si_O_Si_bridges": 44, "oxygens_on_one_Si": 8, "O_O_bonds": 0}, "structure_from_the_learned_potentials": {"cell_angstrom": [10.5, 10.5, 30.0], "elements": "Si O Si O O O O O O Si O O O O Si Si O Si O Si O O O O Si O Si Si O O Si O O Si Si Si O O O Si O Si O O O Si Si Si Si O O O O O O O O O O O Si Si O O Si O O Si O O O O Hf O O O O O O O O O O O Hf Hf Hf O Hf O O O O O Hf Hf O O Hf O Hf O O O Hf O O O O Hf Hf O O Hf O O O O Hf Hf O O Hf Hf O O Hf O O Hf O O O Hf Hf O O O Hf O Hf O Hf O O O Ba O Ba Y O O O Ba Ba O Y Ba Ba O O", "tags": "11101010110010101110000110000110000010011010110111100110111000100001110011112122211211121222111221212222121122212221211121121112211112211221222211111111111111111", "positions_angstrom": [[6.181, 8.09, 11.819], [0.25, 0.621, 10.528], [4.702, 7.188, 14.283], [9.895, 1.526, 6.382], [0.45, 1.773, 12.923], [2.95, 8.216, 5.66], [6.697, 9.549, 12.387], [3.954, 6.67, 9.085], [7.616, 2.584, 14.429], [0.2, 0.33, 12.175], [7.539, 0.433, 5.614], [5.524, 9.154, 5.585], [3.779, 8.268, 15.058], [8.316, 4.594, 8.026], [7.774, 0.102, 11.748], [4.426, 3.384, 8.908], [4.471, 3.051, 10.48], [6.962, 5.284, 8.653], [1.596, 2.737, 10.725], [0.412, 2.685, 6.925], [1.203, 8.597, 7.571], [1.874, 0.763, 8.55], [1.94, 2.366, 6.509], [6.35, 6.74, 8.092], [8.103, 5.68, 11.551], [10.326, 4.081, 6.36], [7.068, 9.426, 6.055], [8.041, 10.284, 8.655], [0.317, 2.795, 8.554], [6.172, 7.06, 14.887], [1.473, 2.942, 12.362], [9.375, 7.399, 7.606], [2.1, 6.208, 7.154], [9.219, 7.242, 5.988], [4.06, 9.236, 6.315], [2.875, 1.327, 7.36], [9.192, 10.286, 12.454], [3.12, 4.274, 8.58], [8.546, 5.795, 5.663], [7.198, 2.904, 12.933], [7.395, 7.05, 12.104], [1.636, 7.568, 6.382], [1.565, 7.19, 11.72], [5.764, 4.244, 8.555], [7.308, 5.48, 10.185], [4.367, 2.32, 11.954], [8.265, 1.59, 6.491], [5.172, 7.691, 8.742], [0.49, 6.723, 10.653], [4.367, 0.748, 11.827], [7.725, 10.172, 10.191], [0.289, 7.352, 5.455], [3.415, 0.221, 6.316], [7.867, 4.357, 12.461], [5.662, 8.241, 10.225], [9.588, 9.929, 8.319], [9.683, 5.969, 11.278], [3.033, 2.809, 12.812], [7.518, 1.684, 11.875], [7.849, 1.303, 8.069], [10.303, 8.498, 8.369], [2.657, 5.803, 8.629], [1.335, 5.859, 9.565], [7.112, 9.356, 7.687], [8.732, 4.411, 6.482], [4.313, 8.902, 7.866], [8.168, 8.371, 5.454], [0.98, 1.747, 9.601], [4.835, 7.732, 12.651], [10.47, 8.078, 9.904], [4.19, 2.051, 8.005], [7.878, 3.098, 5.989], [4.23, 10.398, 18.807], [7.774, 9.477, 17.156], [4.04, 5.281, 17.168], [0.859, 4.944, 16.981], [0.746, 4.314, 24.545], [4.311, 3.4, 20.692], [4.247, 4.314, 24.545], [0.747, 9.563, 24.546], [9.499, 1.905, 22.536], [4.251, 0.839, 20.793], [2.559, 3.727, 18.958], [7.747, 9.562, 24.545], [7.572, 10.1, 18.986], [4.314, 4.852, 19.068], [6.176, 7.344, 20.37], [4.248, 9.563, 24.545], [2.32, 7.396, 20.454], [5.998, 9.88, 22.726], [5.996, 1.907, 22.536], [9.498, 9.88, 22.725], [8.017, 8.437, 20.082], [9.522, 0.509, 18.936], [0.734, 4.673, 18.985], [2.496, 8.412, 24.116], [4.244, 7.123, 24.483], [0.918, 7.127, 15.096], [9.498, 3.163, 24.118], [7.792, 3.254, 20.448], [4.248, 5.748, 23.015], [7.75, 4.314, 24.546], [7.75, 7.121, 24.486], [4.249, 1.873, 24.493], [9.496, 7.154, 20.485], [2.497, 4.632, 22.727], [5.653, 8.985, 19.365], [6.183, 6.111, 18.876], [9.498, 4.627, 22.723], [5.998, 3.163, 24.119], [9.498, 8.412, 24.117], [7.709, 0.749, 20.877], [0.748, 7.121, 24.49], [4.249, 0.501, 23.02], [2.492, 7.158, 22.532], [4.24, 6.37, 20.71], [0.748, 1.872, 24.491], [2.37, 0.989, 18.817], [7.764, 4.66, 18.862], [0.914, 10.045, 19.072], [2.499, 1.91, 22.538], [9.477, 6.047, 18.846], [9.515, 2.049, 20.352], [2.498, 3.165, 24.12], [0.691, 3.245, 20.578], [2.861, 9.008, 19.463], [2.511, 2.267, 20.428], [5.999, 4.63, 22.728], [5.998, 7.156, 22.534], [5.998, 2.243, 20.388], [7.766, 5.987, 20.915], [0.74, 5.954, 20.894], [0.775, 0.744, 20.915], [7.749, 0.498, 23.018], [0.747, 5.75, 23.016], [4.133, 10.456, 16.878], [5.917, 3.617, 18.708], [7.748, 1.871, 24.488], [0.749, 0.5, 23.019], [0.79, 9.052, 17.386], [7.75, 5.747, 23.016], [9.501, 7.156, 22.534], [5.998, 8.413, 24.116], [2.499, 9.884, 22.728], [9.573, 3.373, 18.648], [5.563, 3.031, 12.858], [3.007, 9.371, 10.925], [1.321, 9.861, 12.7], [9.675, 3.226, 15.973], [2.358, 6.56, 16.693], [0.509, 8.484, 20.332], [6.067, 0.98, 18.768], [0.862, 4.266, 12.975], [6.049, 9.938, 15.412], [5.74, 4.348, 15.63], [3.795, 5.83, 14.265], [1.773, 6.095, 13.513], [1.988, 9.943, 15.318], [9.13, 7.31, 16.457], [7.934, 4.759, 16.889], [2.227, 6.299, 18.854]]}, "structure_after_r2SCAN": {"cell_angstrom": [10.5, 10.5, 30.0], "elements": "Si O Si O O O O O O Si O O O O Si Si O Si O Si O O O O Si O Si Si O O Si O O Si Si Si O O O Si O Si O O O Si Si Si Si O O O O O O O O O O O Si Si O O Si O O Si O O O O Hf O O O O O O O O O O O Hf Hf Hf O Hf O O O O O Hf Hf O O Hf O Hf O O O Hf O O O O Hf Hf O O Hf O O O O Hf Hf O O Hf Hf O O Hf O O Hf O O O Hf Hf O O O Hf O Hf O Hf O O O Ba O Ba Y O O O Ba Ba O Y Ba Ba O O", "tags": "11101010110010101110000110000110000010011010110111100110111000100001110011112122211211121222111221212222121122212221211121121112211112211221222211111111111111111", "positions_angstrom": [[6.238, 8.175, 11.774], [0.189, 0.692, 10.512], [4.813, 7.479, 14.221], [9.895, 1.526, 6.382], [0.504, 1.825, 12.913], [2.95, 8.216, 5.66], [6.757, 9.615, 12.369], [3.954, 6.67, 9.085], [7.683, 2.676, 14.453], [0.234, 0.391, 12.153], [7.539, 0.433, 5.614], [5.524, 9.154, 5.585], [3.972, 8.619, 14.992], [8.316, 4.594, 8.026], [7.83, 0.174, 11.75], [4.426, 3.384, 8.908], [4.488, 3.038, 10.473], [6.965, 5.276, 8.664], [1.647, 2.742, 10.715], [0.412, 2.685, 6.925], [1.203, 8.597, 7.571], [1.874, 0.763, 8.55], [1.94, 2.366, 6.509], [6.352, 6.727, 8.09], [8.136, 5.722, 11.534], [10.326, 4.081, 6.36], [7.068, 9.426, 6.055], [8.041, 10.284, 8.655], [0.317, 2.795, 8.554], [6.318, 7.363, 14.712], [1.528, 2.992, 12.352], [9.375, 7.399, 7.606], [2.1, 6.208, 7.154], [9.219, 7.242, 5.988], [4.06, 9.236, 6.315], [2.875, 1.327, 7.36], [9.238, 10.333, 12.47], [3.12, 4.274, 8.58], [8.546, 5.795, 5.663], [7.253, 2.976, 12.962], [7.449, 7.128, 12.0], [1.636, 7.568, 6.382], [1.623, 7.213, 11.691], [5.764, 4.244, 8.555], [7.327, 5.437, 10.189], [4.432, 2.348, 11.971], [8.265, 1.59, 6.491], [5.179, 7.688, 8.74], [0.526, 6.739, 10.656], [4.453, 0.774, 11.884], [7.756, 10.23, 10.196], [0.289, 7.352, 5.455], [3.415, 0.221, 6.316], [7.908, 4.443, 12.499], [5.712, 8.288, 10.172], [9.588, 9.929, 8.319], [9.718, 5.98, 11.262], [3.081, 2.822, 12.81], [7.594, 1.757, 11.894], [7.849, 1.303, 8.069], [10.303, 8.498, 8.369], [2.657, 5.803, 8.629], [1.338, 5.862, 9.555], [7.112, 9.356, 7.687], [8.732, 4.411, 6.482], [4.313, 8.902, 7.866], [8.168, 8.371, 5.454], [0.992, 1.766, 9.603], [4.856, 7.853, 12.544], [10.485, 8.086, 9.899], [4.19, 2.051, 8.005], [7.878, 3.098, 5.989], [4.531, 11.018, 18.612], [8.081, 9.995, 17.012], [4.367, 5.917, 17.047], [1.158, 5.421, 16.787], [1.049, 4.987, 24.354], [4.624, 4.045, 20.529], [4.55, 4.987, 24.354], [1.05, 10.236, 24.355], [9.802, 2.578, 22.345], [4.551, 1.484, 20.588], [2.878, 4.371, 18.803], [8.05, 10.235, 24.354], [7.873, 10.723, 18.802], [4.624, 5.498, 18.941], [6.485, 7.992, 20.188], [4.552, 10.236, 24.354], [2.604, 8.036, 20.257], [6.301, 10.553, 22.535], [6.299, 2.58, 22.345], [9.802, 10.552, 22.534], [8.314, 9.079, 19.916], [9.823, 1.145, 18.728], [1.034, 5.284, 18.81], [2.8, 9.085, 23.925], [4.547, 7.795, 24.292], [1.124, 7.534, 14.924], [9.801, 3.836, 23.927], [8.084, 3.901, 20.28], [4.551, 6.42, 22.824], [8.053, 4.986, 24.355], [8.053, 7.794, 24.295], [4.552, 2.546, 24.301], [9.797, 7.791, 20.298], [2.8, 5.305, 22.536], [5.952, 9.627, 19.189], [6.503, 6.757, 18.697], [9.802, 5.3, 22.532], [6.301, 3.835, 23.928], [9.802, 9.085, 23.926], [8.013, 1.395, 20.676], [1.051, 7.794, 24.299], [4.552, 1.174, 22.829], [2.795, 7.831, 22.341], [4.535, 7.027, 20.516], [1.052, 2.545, 24.3], [2.683, 1.636, 18.598], [8.063, 5.293, 18.717], [1.223, 10.691, 18.861], [2.802, 2.583, 22.346], [9.786, 6.67, 18.652], [9.814, 2.674, 20.173], [2.801, 3.837, 23.929], [0.993, 3.887, 20.392], [3.159, 9.656, 19.294], [2.817, 2.898, 20.239], [6.302, 5.303, 22.536], [6.302, 7.829, 22.343], [6.298, 2.872, 20.198], [8.075, 6.627, 20.717], [1.033, 6.606, 20.707], [1.086, 1.391, 20.705], [8.052, 1.17, 22.827], [1.05, 6.422, 22.825], [4.427, 10.95, 16.678], [6.217, 4.254, 18.532], [8.051, 2.544, 24.297], [1.052, 1.173, 22.828], [1.11, 9.721, 17.157], [8.053, 6.42, 22.825], [9.804, 7.828, 22.343], [6.301, 9.086, 23.924], [2.802, 10.557, 22.537], [9.856, 3.99, 18.498], [5.622, 3.102, 12.833], [3.082, 9.401, 10.917], [1.392, 9.938, 12.599], [9.888, 3.621, 15.945], [2.662, 7.104, 16.503], [0.795, 9.121, 20.087], [6.369, 1.61, 18.557], [0.946, 4.331, 12.961], [6.326, 10.267, 15.285], [6.0, 4.753, 15.624], [3.876, 6.138, 14.292], [1.852, 6.202, 13.539], [2.329, 10.51, 15.117], [9.443, 7.824, 16.282], [8.235, 5.306, 16.721], [2.48, 6.936, 18.657]]}, "run_times": ["melt and quench of 2 cells with the learned potential PET-MAD, 64 runs (161 atoms): 1,936 to 6,638 s each on 4 vCPUs (AMD EPYC, Intel Xeon).", "r²SCAN relaxation, 128 runs (161 atoms): 107 to 960 s each on 16 vCPUs (AMD EPYC, Intel Xeon).", "HSE06 single point, 4 runs (161 atoms): 423 to 945 s each on 16 vCPUs (AMD EPYC, Intel Xeon)."]}